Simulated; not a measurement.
{"formula": "Nb2O5", "space_group": "C2/m", "property": "large polarons", "method": {"name": "r²SCAN, by Fröhlich's model and Feynman's solution of it, from the band masses, the Born charges and the vibrations at Γ", "program": "dft", "known_error": "In our tests on six simple semiconductors and halides, the electrons' coupling lay within 20% of the value that follows from measurements in five (listed by Devreese, arXiv:cond-mat/0004497) and was half of it in CuCl (whose measured phonon we took from memory), and holes, edges of d or f bands and compounds of Pb, Bi or Po weren't tested."}, "notes": ["Masses are in electron masses, at the polar phonons' energy from each band edge, and α is the Fröhlich coupling. The model leaves out short-range forces, which can trap a carrier whatever its α.", "Here k is in the reciprocal vectors of the cell that is given.", "The remaining notes are on the crystal's structure and ground state.", "The gap in r²SCAN is typically 20 to 30% too narrow, by our tests."], "caution": "The crystal's structure or ground state is in some doubt; see the notes after the results.", "values": {"electron_frohlich_coupling": 1.83, "electron_polaron_binding_meV": 166, "electron_polaron_mass_m_e": 1.1, "hole_frohlich_coupling": 3.58, "hole_polaron_binding_meV": 333, "hole_polaron_mass_m_e": null, "mean_longitudinal_polar_phonon_meV": 89}, "structure": {"cell": {"a": 12.895, "b": 3.824, "c": 3.983, "beta": 90.7}, "sites": [["Nb", "4i", 0.1464, 0, 0.0665], ["O", "2a", 0, 0, 0], ["O", "4i", 0.1488, 0, 0.5121], ["O", "4i", 0.3152, 0, 0.996]], "relaxed_in": "r²SCAN", "starting_structure": "a calculated one from the Materials Project"}, "ground_state": {"method": "r²SCAN", "program": "dft", "energy_above_hull_meV_per_atom": 8, "magnetic_order": "none"}, "notes_on_the_results": {"notes": ["ε∞ is 4.71 and ε₀ is 21.7, and 1/ε∞ − 1/ε₀, as a mean over directions, is 0.164. The longitudinal polar modes that screen most lie between 45 and 122 meV.", "Electrons, at the zone-boundary point k = (1, 0, 0): the conductivity mass is 0.75, and α uses ⟨√m⟩² = 0.77. Summed over the polar modes, α is 1.83, and with a mean phonon of 89 meV the length √(ħ/2mω) is 7.5 Å. The polaron is bound by 166 meV, and its mass is 1.1. With the band's anisotropy, the coupling adds to the polaron's mass, to first order, as α = 2.04 would in a round band. By direction and band, the masses run from about 0.49 to 2.1 or more, so one mass stands for them only roughly.", "Holes, at the zone-boundary point k = (0.5, 0.5, −0.5): the conductivity mass is 2.5, and α uses ⟨√m⟩² = 2.9. Summed over the polar modes, α is 3.58, and with a mean phonon of 89 meV the length √(ħ/2mω) is 3.9 Å. The polaron is bound by 333 meV, and its mass is 7.3. With the band's anisotropy, the coupling adds to the polaron's mass, to first order, as α = 4.75 would in a round band. By direction and band, the masses run from about 1.0 to 20 or more, so one mass stands for them only roughly. So heavy a carrier, with so short a length, may really be a small polaron, which this model doesn't describe. The band is no ellipsoid, and by a rough estimate its warping could change the polaron's mass by over a fifth. So the polaron's mass counts as no value. Another valley at the zone-boundary point k = (1, 0, −0.5), 0.13 eV further from the gap, is left out.", "Each band within 0.12 eV of an edge is calculated out to 0.4 Å⁻¹ from it, and interpolated smoothly between the calculated directions. The conductivity mass is from the carriers' mean squared speed in those bands, by Boltzmann's weights. Their kT is set to two fifths of the phonons' energy, so that a parabolic band's current would be carried at that energy.", "For the coupling and the range of masses, a band is taken as a parabola in each direction, which understates α and the polaron's mass where it flattens further out. Where it doesn't reach the phonons' energy, the parabola is fitted where it comes nearest to that, and is rough. In the coupling, a split-off band counts by its Boltzmann factor at 300 K, or is left out if it's over 0.04 eV away and flat in some direction. A polaron's mass is the conductivity mass times the factor that Feynman's whole solution gives for the ellipsoid that best fits its band.", "The remaining notes are on the crystal's structure and ground state.", "The crystal lies 8 meV per atom above another structure of this formula, a measured one (COD 1528678) in space group C2/c."]}, "run_times": {"this_property": ["r²SCAN DFPT Γ-point phonons, permittivity and Born charges with their ground state (7 atoms, 100 k-points, 120-point k-mesh for the field's response in a reduced basis): 51 s on 16 vCPUs (AMD EPYC).", "r²SCAN single point with band energies, 5 runs (7 atoms, 100 k-points): from 4 s (bands at 5 k-points) to 8 s (bands at 189 k-points) on 4 vCPUs, summing to 27 s.", "Together these used 15 vCPU-minutes."]}}